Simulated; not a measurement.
{"formula": "SnO2", "space_group": "P4_2/mnm", "property": "refractive index and optical absorption", "method": {"name": "r²SCAN by independent particles, moved to HSE06's gap, without excitons, local fields, phonons or spin–orbit coupling", "program": "dft", "known_error": "In our tests on 54 crystals with direct gaps over 1.2 eV, it missed the refractive index measured below the gap by 3% on average, while Abbe numbers were about a quarter too high, and absorption near the edge was often only half the measured."}, "notes": ["The onsets share the error of HSE06's gap. In our tests on 31 oxides and halides of Zn, Cd, Ga, In, Ge, Sn or Sb, HSE06's gap was nearly always narrower than the measured one, by 0.55 eV on average.", "The remaining notes are on the crystal's structure and ground state.", "The gap of an oxide of Zn, Cd, In or tetravalent Sn in r²SCAN is often half the real one."], "values": {"refractive_index_at_long_wavelengths": 1.94, "electronic_permittivity": 3.75, "refractive_index_at_589_nm": 1.98, "refractive_index_at_589_nm_by_polarisation": {"across c": 1.95, "along c": 2.02}, "birefringence_at_long_wavelengths": 0.079, "birefringence_at_589_nm": 0.074, "abbe_number": 31, "onset_of_direct_absorption_at_1_per_μm_eV": 3.62, "onset_above_band_gap_eV": 0.78, "onset_of_direct_absorption_at_10_per_μm_eV": 4.84, "direct_absorption_at_589_nm_per_μm": 0, "efficiency_of_an_ideal_solar_cell_0.5_μm_thick_by_direct_absorption_percent": 0.7}, "measured": ["The measured electronic permittivity is 4.17, along c, on a single crystal (quoted by Wang et al., arXiv:2401.12158, 2024).", "The measured electronic permittivity is 3.79, in the basal plane, on a single crystal (quoted by Wang et al., arXiv:2401.12158, 2024).", "The measured refractive index is 2.098, for visible light polarised along c (quoted by Fleischer et al., U.S. Geological Survey Bulletin 1627, 1984).", "The measured refractive index is 2.001, for visible light polarised in the basal plane (quoted by Fleischer et al., U.S. Geological Survey Bulletin 1627, 1984).", "An index that is measured with visible or near-infrared light lies above its long-wavelength limit, and the more so the nearer the light is to the gap.", "Measured: electronic permittivity 3.9 (rutile).", "Measured: electronic permittivity 3.92 (rutile, low temperature).", "Measured: electronic permittivity 4.05 (average over crystal directions).", "Measured: refractive index 2 (mean index).", "Measured: refractive index 2.001 (cassiterite (rutile type), at 589 nm, in the basal plane).", "Measured: refractive index 2.093 (cassiterite, single crystal, at 589 nm, along c, 298 K).", "Measured: refractive index 1.997 (tetragonal, 293 K).", "Measured: refractive index 2.09 (rutile, single crystal, at 350 nm, in the basal plane).", "Measured: refractive index 2.093 (cassiterite, single crystal, at 589 nm, along c).", "Measured: refractive index 2.1.", "Measured: refractive index 2.0006 (cassiterite, at 589 nm, in the basal plane).", "Measured: size of the birefringence 0.1 (cassiterite, single crystal, at 589 nm, natural mineral).", "Measured: size of the birefringence 0.096 (cassiterite, at 589 nm, mean value, natural mineral).", "Measured: size of the birefringence 0.097 (cassiterite (rutile), at 589 nm)."], "structure": {"cell": {"a": 4.76, "c": 3.201}, "sites": [["Sn", "2a", 0, 0, 0], ["O", "4f", 0.3059, 0.3059, 0]], "relaxed_in": "r²SCAN", "starting_structure": "a measured one from the Crystallography Open Database"}, "ground_state": {"method": "r²SCAN", "program": "dft", "energy_above_hull_meV_per_atom": 0, "magnetic_order": "none"}, "notes_on_the_results": {"notes": ["Every transition is moved up by 1.07 eV, which makes the least direct gap 2.84 eV, as in HSE06. That is also its band gap.", "The transition across r²SCAN's least direct gap, at Γ, is forbidden or nearly so: its Kane energy 2|p|²/m is under 0.01 eV. The first transition at that point whose mean Kane energy is 1 eV or more lies 0.77 eV higher.", "Direct absorption that is under 1 per μm, but can still matter in a thick piece, begins at the least direct gap of 2.84 eV.", "Some polarisation reaches 1 per μm at 3.61 eV, and at 4.28 eV all of them do, a spread of 0.67 eV. By axis, it is first reached at 3.61 eV across c and 4.28 eV along c.", "Up to 10 eV, the mean ε₂, smoothed, has a peak of 4.0 at 8.7 eV.", "Sunlight (AM1.5G) offers 2.8 mA/cm² above the band gap of 2.84 eV, of which a film 500 nm thick on a mirror, with no reflection at its front, absorbs 0.3. With only the radiative loss of a perfect absorber with that gap, a film's efficiency would be 0.7%."]}, "run_times": {"this_property": ["HSE06 single point (6 atoms, 175 k-points): 31 s on 16 vCPUs (Intel Xeon).", "r²SCAN single point with independent-particle optics, 2 runs (6 atoms, 216 k-points): 15 s (1 k-point for the optics, 9 empty bands) and 33 s (18 empty bands) on 4 vCPUs (Intel Xeon).", "Together these used 11 vCPU-minutes."]}}